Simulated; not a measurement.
{"formula": "BaZnTe2O7", "space_group": "Ama2", "property": "vacancy", "of": {"defect": "O vacancy", "site": ["O", "4b", 0.25, 0.4841, 0.9669], "charge": 0}, "method": {"name": "r²SCAN supercell, relaxed in a fixed cell", "program": "dft", "known_error": "In 25 pure metals the vacancy's energy was 0.3 eV from the measured one on average and up to 1.1 eV off, and O's in twelve oxides 0.8 eV and up to 1.9; no alloy or metallic compound was checked, and of magnetic compounds only two oxides, whose O vacancies were 0.3 and 0.9 eV too high."}, "notes": ["It is in a supercell of 88 atoms that repeats every 10.2 Å.", "In the compound the chemical potential of O is at most its element's, and wherever it is lower, the vacancy costs less by as much.", "Only the neutral defect was calculated, though in a crystal with a gap a charged one may cost less.", "An element's sites are numbered in the order in which the structure lists them.", "The values leave out spin–orbit coupling.", "The remaining notes are on the crystal's structure and ground state.", "The gap of an oxide of Zn, Cd, In or tetravalent Sn in r²SCAN is often half the real one."], "values": {"formation_energy_with_its_atom_put_in_its_element_eV": 2.29, "the_same_with_no_atom_moved_eV": 3.45, "element_as": "O₂ molecules", "change_of_net_moment_muB": 0.0}, "structure": {"cell": {"a": 5.56, "b": 15.405, "c": 7.323}, "sites": [["Ba", "4b", 0.25, 0.2105, 0], ["Zn", "4b", 0.25, 0.1152, 0.4838], ["Te", "4b", 0.25, 0.4223, 0.7385], ["Te", "4b", 0.25, 0.4266, 0.2547], ["O", "4a", 0, 0, 0.1287], ["O", "4b", 0.25, 0.3654, 0.4985], ["O", "4b", 0.25, 0.4841, 0.9669], ["O", "8c", 0.006, 0.1443, 0.6894], ["O", "8c", 0.0061, 0.3442, 0.8092]], "relaxed_in": "r²SCAN", "starting_structure": "a measured one from the Crystallography Open Database"}, "ground_state": {"method": "r²SCAN", "program": "dft", "energy_above_hull_meV_per_atom": 0, "magnetic_order": "none"}, "notes_on_the_results": {"notes": ["Of the sites that DFT relaxed, the cheapest is O3.", "Relaxing moves the nearest atoms: 2 Te by between 0.09 Å inwards and 0.17 Å outwards; 1 Zn by 0.29 Å outwards.", "The crystal's gap in r²SCAN is 2.44 eV, and the vacancy leaves no level deep in it, and no free electrons or holes. Its filled levels lie up to about 0.2 eV above the valence band, so any electrons that it frees lie there or lower.", "A learned potential (PET-OMat) gave DFT its first guesses. It also pushed the atoms around this vacancy to look for other minima, and the lowest that it reached in that way led DFT to the same energy as another starting structure. Also relaxed: O5, 0.04 eV higher (its largest move is O's 0.31 Å); O4, 0.42 eV higher (its largest move is O's 0.23 Å and its highest filled level lies about 1.0 eV above the valence band); O2, 0.43 eV higher (its largest move is Te's 0.25 Å and its highest filled level lies about 0.4 eV above the valence band); O1 from its first guess, 0.44 eV higher; O1 from the undistorted crystal, 0.71 eV higher."]}, "run_times": {"this_property": ["The learned potential PET-OMat, relaxations of a supercell with a vacancy (87 atoms, 5 defect positions): 4.2 min on 16 vCPUs (AMD EPYC).", "r²SCAN relaxation in a fixed cell, 10 runs (9 k-points): from 46 s (88 atoms, 7 steps) to 83 s (87 atoms, 8 steps) on 16 vCPUs (AMD EPYC), summing to 11 min.", "r²SCAN single point, 25 runs (87 atoms): from 25 s (9 k-points) to 2.4 min (9 k-points, spin-polarised) on 16 vCPUs, summing to 22 min.", "r²SCAN single point, 2 runs (22 atoms): 21 s (36 k-points) and 34 s (72 k-points) on 4 vCPUs (AMD EPYC).", "Together these used 9.9 vCPU-hours.", "Its runs, timed or not, include those on the perfect crystal, but not any shared ones behind its element's energy."]}}